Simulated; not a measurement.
{"formula": "Ba4Y2Cu7O15", "space_group": "Cmmm", "property": "band gap", "method": {"name": "HSE06, without phonons or spin–orbit coupling", "program": "dft", "known_error": "In our tests HSE06 left no gap in two magnets that are measured to have one of about 1 eV or more."}, "notes": ["The calculation keeps the crystal's symmetry, so it could miss a gap that needs orbitals or charges to order, or atoms to pair.", "The remaining notes are on the crystal's structure and ground state.", "Without a U, r²SCAN can turn an insulating oxide or halide with moments into a metal.", "r²SCAN can give a metal moments that are too large, or that the real one lacks, and can choose the wrong order."], "caution": "Some of these results are doubtful; see the notes after them.", "values": {"band_gap_eV": 0.0, "sizes_of_the_largest_moments_within_atomic_spheres_μB": {"Cu": 0.68}}, "structure": {"cell": {"a": 3.86, "b": 50.387, "c": 3.837}, "sites": [["Ba", "4i", 0, 0.0419, 0], ["Ba", "4i", 0, 0.1881, 0], ["Y", "4i", 0, 0.1152, 0], ["Cu", "2c", 0.5, 0, 0.5], ["Cu", "4j", 0, 0.27, 0.5], ["Cu", "4j", 0, 0.3518, 0.5], ["Cu", "4j", 0, 0.4182, 0.5], ["O", "2d", 0, 0, 0.5], ["O", "4i", 0, 0.3563, 0], ["O", "4i", 0, 0.4128, 0], ["O", "4j", 0, 0.0873, 0.5], ["O", "4j", 0, 0.1438, 0.5], ["O", "4j", 0, 0.2329, 0.5], ["O", "4j", 0, 0.3061, 0.5], ["O", "4j", 0, 0.4632, 0.5]], "relaxed_in": "r²SCAN", "starting_structure": "a calculated one from the Materials Project"}, "ground_state": {"method": "r²SCAN", "program": "dft", "energy_above_hull_meV_per_atom": 4, "band_gap_eV": 0.0, "magnetic_order": "antiferromagnetic"}, "notes_on_the_results": {"notes": ["HSE06's run for the gap ends with other moments than the ground state's: the net moment per formula unit goes from 0.00 to 0.89 μB and the moment on one Cu goes from 0.02 to 0.50 μB."]}, "run_times": {"this_property": ["HSE06 single point with band energies, 2 runs (56 atoms, 9 k-points, bands at 3 k-points, spin-polarised): 2.5 to 2.7 min each on 32 vCPUs.", "PBEsol+U single point, 2 runs (56 atoms, 9 k-points, spin-polarised): 42 s each on 4 vCPUs (AMD EPYC).", "PBEsol+U search for the lowest filling of the orbitals (56 atoms, 9 k-points, spin-polarised, light settings): 3.8 min on 4 vCPUs (AMD EPYC).", "Together these used 3.1 vCPU-hours."]}}